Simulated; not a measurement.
{"material": "amorphous SiO₂/largely crystalline HfO₂ with an oxide layer of Mo", "family": "dipole layers between amorphous silica and largely crystalline hafnia", "design": {"dopant": "Mo", "codopant": null, "share": 50}, "added_cations_1e14_per_cm2": {"Mo": 7.26}, "method": "Learned potentials made this structure. NEP89 quenched the two films, and PET-MAD relaxed them, and then, with every mass set to 25 u, melted the middle of the stack at 5000 K, held it at 3200 K for 4.5 ps, cooled it to 1400 K in 9 ps and then to 100 K, and relaxed it. r²SCAN at 500 eV (PAW, Γ point, dipole correction) then relaxed it for up to 12 steps, towards 0.12 eV/Å. Atoms tagged 0 stayed where the potentials put them, and those tagged 2 moved as one body. The undoped stacks' and crystalline oxides' values were calculated beforehand in the DFT code, with the same PAW files. A threshold shift is the vacuum step of a blank, which is the same stack with a layer of HfO₂, less this stack's.", "check_against_measurements": "This method missed its check: for six elements, differences between mean shifts were 0.32 V off, where 0.25 was allowed and predicting no change gives 0.44. That supports a large change's direction, and not its size. The other quantities are unchecked. No measured shift was compared for Mo.", "limits": "There is no silicon channel, gate metal or fixed charge, and the layer was put at the interface by hand. The potentials have no explicit long-range electrostatics. PET-MAD's energies favour large dipoles more than r²SCAN's do, so it probably exaggerates differences between layers. The slab's free faces can set its gap. The melt's height is fixed by an assumed volume for each oxide, which the added thickness mostly repeats.", "note": "This is one small glass. Its step scatters from glass to glass by 0.6 to 1.2 V, depending on the layer, so only the mean of many is a prediction. A state's shares are as the DFT code divides it among the atoms, and another division would give other shares.", "zero_of_the_shifts": "The blank only adds HfO₂ to HfO₂, which should shift nothing, yet its vacuum step lies 0.26 ± 0.05 V from that of the stack with no layer, for an unknown cause. So the zero of these shifts is unsure by about that much, and those from the blank were mostly more negative than the measured ones. This layer's mean shift is negative from the blank and positive from the stack with no layer, so the calculation doesn't show which way it moves a threshold.", "threshold_shift_of_all_cells_V": {"mean": -0.252, "standard_error": 0.083, "cells": 124, "mean_from_the_stack_with_no_layer": 0.008}, "r2SCAN": {"vacuum_step_hafnia_less_silica_eV": -1.95, "slab_gap_eV": 1.8, "highest_filled_state_shares": {"O": 0.97, "Si": 0.0, "Hf": 0.0, "Mo": 0.02}, "lowest_empty_state_shares": {"O": 0.36, "Si": 0.0, "Hf": 0.05, "Mo": 0.59}, "threshold_shift_V": -0.049, "largest_force_left_eV_per_angstrom": 0.116, "dopants": {"Mo": {"effective_coordination_number": 3.97, "oxygen_bond_angstrom": 1.798, "share_of_its_oxygens_on_Si": 0.0, "share_of_its_oxygens_on_Hf": 0.59}}, "Si_O_Si_bridges": 47, "oxygens_on_one_Si": 2, "O_O_bonds": 0}, "HSE06_on_that_structure": {"vacuum_step_hafnia_less_silica_eV": -2.036, "slab_gap_eV": 2.845}, "structure_from_the_learned_potentials": {"cell_angstrom": [10.5, 10.5, 31.0], "elements": "O O O O Si O O Si O O O Si O O Si O O Si O O O O O O O O O O Si O Si O Si O O Si O Si O O O O Si O Si O O Si O O Si Si Si O O Si O O O O O Si Si O Si Si O Si Si Si O O O O O O O O O O O Hf Hf O Hf Hf O O O O O O O O O O O O O Hf O Hf O Hf O O O Hf O O O O Hf O O O O O Hf O Hf O Hf Hf Hf Hf Hf Hf Hf Hf O O O Hf Hf O O Hf O O O Hf O Hf O O Mo O O O O O O Mo O O O O Mo Mo Mo Mo O O O O O O O O O Mo O Mo O O", "tags": "10111101010011110011001101001001100010001001010101010111000000010100100111211111222121211122212122222212121112221111221211211111212212222222111211111111111111111111111111111111", "positions_angstrom": [[1.202, 1.74, 10.134], [8.316, 8.392, 5.523], [4.793, 3.814, 11.857], [1.248, 0.194, 12.314], [1.336, 1.707, 11.77], [8.664, 4.621, 12.237], [6.318, 6.711, 5.345], [4.353, 2.287, 11.684], [1.421, 1.264, 5.599], [6.456, 0.39, 10.234], [6.534, 1.057, 6.024], [5.37, 5.598, 6.036], [4.012, 9.672, 10.226], [4.232, 5.305, 9.811], [8.529, 8.808, 11.647], [0.086, 2.672, 12.191], [9.181, 1.003, 5.665], [1.27, 0.757, 8.896], [7.726, 10.08, 12.293], [8.032, 2.099, 11.631], [0.269, 9.429, 5.8], [5.67, 9.144, 5.832], [7.962, 7.373, 12.172], [3.149, 7.53, 8.962], [2.613, 5.385, 7.64], [2.425, 6.314, 15.005], [7.86, 4.992, 8.201], [8.038, 2.604, 7.382], [4.933, 5.308, 11.285], [3.978, 0.631, 5.8], [2.709, 4.539, 6.256], [9.015, 6.14, 10.16], [2.698, 8.766, 9.907], [3.137, 3.019, 6.553], [5.168, 0.045, 8.097], [8.206, 8.943, 8.424], [1.459, 9.699, 9.388], [0.126, 0.5, 6.182], [1.202, 4.577, 5.663], [2.591, 0.856, 7.969], [2.814, 2.21, 12.225], [9.595, 8.329, 7.845], [6.825, 8.054, 6.106], [6.507, 5.591, 11.05], [2.78, 1.459, 6.468], [4.31, 1.78, 10.122], [8.992, 4.563, 5.861], [8.033, 5.927, 11.46], [10.44, 6.802, 5.871], [5.556, 1.402, 12.407], [10.389, 5.257, 6.344], [1.139, 9.077, 12.392], [3.793, 6.082, 8.48], [10.087, 8.789, 12.071], [9.442, 3.606, 9.952], [6.956, 0.886, 11.694], [3.939, 5.173, 5.368], [8.042, 10.459, 7.858], [7.034, 8.044, 7.735], [0.086, 0.824, 7.795], [4.993, 6.322, 7.437], [9.786, 8.22, 6.23], [7.77, 4.099, 6.851], [8.317, 8.906, 10.028], [9.235, 4.966, 9.07], [4.952, 0.354, 9.645], [6.305, 4.276, 6.193], [5.329, 0.082, 6.474], [9.192, 3.232, 11.532], [7.97, 1.132, 6.746], [10.423, 5.112, 7.978], [10.103, 6.762, 14.846], [9.628, 1.768, 14.841], [9.752, 3.537, 21.965], [5.722, 7.059, 25.601], [5.892, 9.529, 16.569], [1.828, 3.483, 21.845], [2.106, 1.791, 19.868], [1.406, 4.19, 19.471], [7.641, 3.255, 15.907], [8.485, 1.808, 23.839], [1.765, 8.804, 25.227], [4.351, 0.056, 24.128], [7.382, 0.363, 19.228], [9.599, 3.558, 24.128], [3.299, 3.475, 20.498], [5.763, 5.302, 23.645], [1.208, 0.98, 17.6], [3.41, 7.087, 18.686], [4.609, 3.515, 22.064], [8.164, 7.054, 25.653], [2.912, 0.055, 25.652], [3.236, 5.306, 23.84], [7.921, 2.871, 18.283], [0.472, 7.057, 25.599], [4.566, 1.806, 20.144], [5.722, 3.555, 25.603], [0.514, 8.804, 23.642], [2.913, 3.555, 25.655], [1.764, 5.305, 25.227], [8.164, 0.055, 25.652], [7.017, 8.804, 25.229], [10.228, 7.123, 21.92], [1.765, 1.803, 25.228], [4.649, 7.105, 21.91], [0.513, 5.306, 23.641], [9.822, 0.148, 22.048], [0.398, 9.054, 21.505], [7.074, 6.753, 21.274], [3.236, 1.807, 23.839], [8.487, 8.805, 23.838], [8.484, 5.306, 23.837], [5.956, 5.102, 21.396], [4.87, 9.126, 13.702], [7.099, 3.318, 21.423], [7.084, 0.033, 21.814], [8.163, 3.557, 25.655], [5.763, 1.797, 23.645], [3.594, 7.413, 13.829], [0.512, 1.796, 23.643], [8.607, 3.538, 20.087], [4.527, 0.057, 22.036], [7.015, 1.804, 25.229], [6.335, 8.752, 21.499], [4.711, 8.577, 17.926], [0.401, 5.207, 21.455], [0.597, 1.798, 21.497], [7.858, 6.858, 19.205], [4.35, 3.556, 24.132], [3.342, 0.076, 20.37], [2.913, 7.055, 25.653], [5.764, 8.803, 23.645], [1.798, 0.148, 21.685], [9.601, 0.056, 24.126], [7.016, 5.305, 25.23], [3.236, 8.805, 23.838], [0.472, 3.557, 25.597], [4.351, 7.057, 24.128], [5.723, 0.056, 25.601], [0.472, 0.056, 25.599], [2.816, 3.128, 17.581], [5.965, 1.596, 21.624], [6.113, 7.325, 18.518], [9.601, 7.056, 24.126], [8.501, 8.42, 17.821], [4.83, 8.955, 20.048], [8.735, 9.893, 18.768], [4.386, 5.189, 20.146], [3.351, 10.157, 18.324], [10.359, 9.702, 19.606], [5.349, 4.436, 17.179], [1.784, 8.472, 13.756], [5.316, 7.032, 15.131], [1.323, 2.759, 18.272], [7.931, 5.812, 17.223], [6.986, 4.88, 19.424], [3.295, 8.6, 16.371], [2.195, 6.08, 21.142], [3.436, 7.104, 20.44], [0.961, 7.254, 15.706], [9.09, 2.189, 16.366], [7.008, 4.333, 17.428], [2.787, 0.626, 15.41], [0.752, 6.646, 17.282], [8.069, 8.646, 20.246], [4.234, 6.34, 12.318], [9.032, 0.586, 17.191], [2.127, 8.27, 11.345], [7.702, 8.635, 14.572], [10.063, 2.175, 19.764], [9.459, 5.354, 20.0], [2.22, 10.151, 16.648], [2.321, 8.556, 20.67], [6.068, 8.656, 14.974], [0.752, 9.207, 16.139], [10.422, 3.269, 17.08]]}, "structure_after_r2SCAN": {"cell_angstrom": [10.5, 10.5, 31.0], "elements": "O O O O Si O O Si O O O Si O O Si O O Si O O O O O O O O O O Si O Si O Si O O Si O Si O O O O Si O Si O O Si O O Si Si Si O O Si O O O O O Si Si O Si Si O Si Si Si O O O O O O O O O O O Hf Hf O Hf Hf O O O O O O O O O O O O O Hf O Hf O Hf O O O Hf O O O O Hf O O O O O Hf O Hf O Hf Hf Hf Hf Hf Hf Hf Hf O O O Hf Hf O O Hf O O O Hf O Hf O O Mo O O O O O O Mo O O O O Mo Mo Mo Mo O O O O O O O O O Mo O Mo O O", "tags": "10111101010011110011001101001001100010001001010101010111000000010100100111211111222121211122212122222212121112221111221211211111212212222222111211111111111111111111111111111111", "positions_angstrom": [[1.186, 1.765, 10.118], [8.316, 8.392, 5.523], [4.854, 3.824, 11.829], [1.211, 0.291, 12.321], [1.33, 1.79, 11.75], [8.642, 4.644, 12.238], [6.318, 6.711, 5.345], [4.359, 2.312, 11.669], [1.421, 1.264, 5.599], [6.48, 0.475, 10.225], [6.534, 1.057, 6.024], [5.37, 5.598, 6.036], [4.08, 9.668, 10.251], [4.282, 5.197, 9.717], [8.455, 8.83, 11.612], [0.084, 2.739, 12.199], [9.181, 1.003, 5.665], [1.27, 0.757, 8.896], [7.669, 10.08, 12.3], [8.039, 2.113, 11.668], [0.269, 9.429, 5.8], [5.67, 9.144, 5.832], [7.975, 7.395, 12.193], [3.154, 7.498, 9.072], [2.613, 5.385, 7.64], [2.096, 6.196, 14.504], [7.86, 4.992, 8.201], [8.038, 2.604, 7.382], [4.966, 5.294, 11.186], [3.978, 0.631, 5.8], [2.709, 4.539, 6.256], [9.038, 6.151, 10.16], [2.752, 8.783, 9.972], [3.137, 3.019, 6.553], [5.168, 0.045, 8.097], [8.206, 8.943, 8.424], [1.508, 9.713, 9.458], [0.126, 0.5, 6.182], [1.202, 4.577, 5.663], [2.591, 0.856, 7.969], [2.815, 2.276, 12.198], [9.595, 8.329, 7.845], [6.825, 8.054, 6.106], [6.53, 5.635, 11.003], [2.78, 1.459, 6.468], [4.294, 1.783, 10.116], [8.992, 4.563, 5.861], [8.046, 5.957, 11.457], [10.44, 6.802, 5.871], [5.534, 1.408, 12.415], [10.389, 5.257, 6.344], [1.021, 9.199, 12.373], [3.793, 6.082, 8.48], [10.043, 8.904, 11.86], [9.419, 3.61, 9.957], [6.949, 0.918, 11.713], [3.939, 5.173, 5.368], [8.042, 10.459, 7.858], [7.034, 8.044, 7.735], [0.086, 0.824, 7.795], [4.993, 6.322, 7.437], [9.786, 8.22, 6.23], [7.77, 4.099, 6.851], [8.198, 8.89, 10.015], [9.235, 4.966, 9.07], [4.979, 0.378, 9.642], [6.305, 4.276, 6.193], [5.329, 0.082, 6.474], [9.174, 3.263, 11.539], [7.97, 1.132, 6.746], [10.423, 5.112, 7.978], [9.822, 6.575, 14.28], [8.263, 1.494, 14.842], [8.503, 3.276, 21.996], [4.468, 6.8, 25.639], [4.906, 9.392, 16.753], [0.57, 3.23, 21.844], [0.858, 1.504, 19.911], [0.199, 3.874, 19.39], [6.36, 3.016, 15.935], [7.23, 1.549, 23.876], [0.51, 8.546, 25.265], [3.096, -0.203, 24.166], [6.169, 0.113, 19.32], [8.344, 3.299, 24.166], [2.046, 3.216, 20.514], [4.508, 5.044, 23.683], [-0.007, 0.595, 17.638], [2.239, 6.899, 18.713], [3.352, 3.263, 22.09], [6.91, 6.795, 25.691], [1.658, -0.203, 25.69], [1.981, 5.047, 23.878], [6.728, 2.626, 18.293], [-0.783, 6.799, 25.637], [3.317, 1.551, 20.172], [4.468, 3.296, 25.641], [-0.74, 8.545, 23.68], [1.658, 3.296, 25.693], [0.509, 5.046, 25.265], [6.909, -0.204, 25.689], [5.762, 8.546, 25.266], [8.978, 6.858, 21.973], [0.51, 1.544, 25.265], [3.396, 6.835, 21.948], [-0.742, 5.047, 23.679], [8.573, -0.114, 22.087], [-0.855, 8.793, 21.542], [5.843, 6.474, 21.34], [1.981, 1.548, 23.877], [7.232, 8.546, 23.876], [7.23, 5.048, 23.875], [4.708, 4.832, 21.423], [4.261, 9.266, 13.756], [5.848, 3.04, 21.452], [5.825, -0.23, 21.883], [6.909, 3.298, 25.693], [4.508, 1.539, 23.683], [3.231, 7.409, 13.456], [-0.742, 1.538, 23.681], [7.374, 3.269, 20.124], [3.26, -0.175, 22.082], [5.761, 1.545, 25.267], [5.11, 8.481, 21.554], [3.601, 8.394, 17.956], [-0.846, 4.967, 21.512], [-0.655, 1.526, 21.523], [6.645, 6.593, 19.276], [3.095, 3.298, 24.169], [2.099, -0.196, 20.409], [1.658, 6.796, 25.691], [4.509, 8.544, 23.683], [0.544, -0.135, 21.723], [8.346, -0.202, 24.164], [5.761, 5.046, 25.267], [1.981, 8.547, 23.876], [-0.782, 3.299, 25.635], [3.096, 6.799, 24.166], [4.468, -0.202, 25.639], [-0.783, -0.203, 25.637], [1.606, 2.717, 17.546], [4.712, 1.33, 21.661], [4.914, 7.072, 18.605], [8.346, 6.797, 24.164], [7.326, 8.142, 17.91], [3.612, 8.7, 20.127], [7.516, 9.646, 18.827], [3.139, 4.943, 20.169], [2.183, 9.89, 18.376], [9.135, 9.484, 19.647], [4.15, 4.284, 17.228], [1.44, 8.537, 13.768], [4.764, 7.041, 14.933], [0.116, 2.426, 18.262], [6.769, 5.56, 17.309], [5.749, 4.606, 19.471], [2.296, 8.344, 16.407], [0.924, 5.798, 21.067], [2.212, 6.847, 20.446], [0.59, 7.012, 15.301], [7.801, 1.91, 16.394], [5.806, 4.1, 17.444], [1.724, 0.437, 15.513], [0.318, 6.135, 16.726], [6.867, 8.385, 20.329], [4.187, 6.376, 12.088], [7.765, 0.306, 17.224], [2.202, 8.365, 11.486], [6.976, 8.957, 14.776], [8.813, 1.897, 19.798], [8.242, 5.081, 20.027], [1.098, 9.898, 16.666], [1.058, 8.268, 20.703], [5.337, 8.73, 15.096], [-0.157, 8.836, 15.96], [9.216, 2.898, 17.036]]}, "run_times": ["melt and quench of 2 cells with the learned potential PET-MAD, 64 runs (176 atoms): 2,245 to 7,920 s each on 4 vCPUs (AMD EPYC, Intel Xeon).", "r²SCAN relaxation, 128 runs (176 atoms): 134 to 1,519 s each on 16 vCPUs (AMD EPYC, Intel Xeon).", "HSE06 single point, 4 runs (176 atoms): 613 to 1,022 s each on 16 vCPUs (AMD EPYC, Intel Xeon)."]}